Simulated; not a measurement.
{"material": "amorphous Al₀.₉Si₀.₁O₁.₅₅ on SiGe", "family": "amorphous insulators on silicon, germanium and other cubic channels", "design": {"channel": "SiGe", "host": "Al", "guest": "Si", "share": 0.1, "nitrogen": 0}, "what": "one periodic stack of amorphous Al₀.₉Si₀.₁O₁.₅₅ and SiGe(001), with two interfaces", "formula": "Al50Ge44O103Si50", "method": "A stack is periodic, with two abrupt interfaces on SiGe(001), and has no native oxide, interlayer, hydrogen or fixed charge. The insulator has just enough extra anions to take the electrons of the faces' cut bonds. The channel is an unstrained, ordered cell of eight atoms, and not a random alloy. The insulator was melted and quenched between the faces by the learned potential PET-MAD, with every mass set to 25 u, under restraints that keep the channel whole, its back bonds free of anions, the anions apart and the film unpolarised. Then r²SCAN relaxed it for up to about eight steps at one k-point, with the channel's inner planes held, and lined up the two sides by the potentials at their atoms. The insulator's edges are medians over 6 cells of the glass alone, which PET-MAD quenched and r²SCAN relaxed. They are from PBE0 with 1/ε∞ of exact exchange, in one snapshot of PET-MAD's zero-point and 300 K vibrations. The channel's edges are HSE06's at r²SCAN's lattice, with the valence edge raised as spin–orbit coupling raises r²SCAN's. The code is our DFT code, but for the channel's lattice and spin–orbit shift and the glass's ε∞, which are VASP's.", "check_against_measurements": {"summary": "This method failed its check, against internal photoemission from one group on 12 channels and photoemission from seven groups on silicon. Between channels, a change in the insulator's conduction edge over the channel's valence edge was 0.68 eV off (root mean square), where 0.5 was allowed and predicting no change gives 0.70. A change of insulator was 0.69 eV off for electrons, against 0.64, and 0.87 for holes, against 0.92. Without silica, both were about twice as far off as predicting no change. Against internal photoemission, the conduction edges of insulators other than silica lay 0.5 eV too low on silicon, on average, and 0.5 eV too high on germanium. Barriers for holes were 0.7 eV too high on average, and Al₂O₃'s and HfO₂'s on silicon 0.9 to 2.3 eV too high. Nine of the alloy channels weren't compared, SiGe among them. The channel's gap, which the barrier for electrons subtracts, is unchecked, as are the density, the permittivity and the bonds.", "properties": {}}, "caveats": ["The potential feels no long-range field, and it sets where the ions near the interface end up, and so the interface's dipole. Melting eight pairs again in r²SCAN moved their mean barriers by up to 0.7 eV, and the standard errors leave that out.", "A stack has a gap if r²SCAN gives it over 0.3 eV at its one k-point. The others are averaged in, and the mean is unsound if they are the majority.", "By our own rule, a cell is partly crystallised if its cations' strongest Bragg peak is over half a perfect crystal's. Glassy ones have 0.15 to 0.4 of it, and some lie between.", "The hybrid's gaps of these glasses can miss those of real films by about 2 eV either way. Silica's is 9.9 eV against a measured 8.9 (Afanas'ev and Stesmans, 2000)."], "this_stack": {"electron_barrier_ev": 2.501, "hole_barrier_ev": 4.117, "r2scan_gap_at_one_k_point_ev": 0.53}, "mean_of_all_stacks": {"electron_barrier_ev": 2.174, "hole_barrier_ev": 4.445, "percent_with_a_gap": 80.0}, "partly_crystallised": false, "strongest_bragg_peak_of_the_cations": 0.201, "mean_atom_of_the_channel_faces": {"bonds_to_insulator_anions": 1.938, "bonds_to_insulator_cations": 0.0, "bonds_along_the_face": 0.0, "share_with_under_four_bonds": 0.125}, "largest_force_left_ev_angstrom": 0.146, "quench_ps": 14.1, "structure_from_learned_potential": {"lattice_angstrom": [[11.106, 0.0, 0.0], [0.0, 11.106, 0.0], [0.0, 0.0, 31.986]], "sites_fractional": [["Si", 0.9895, 0.9781, 0.4395], ["Ge", 0.2635, 0.2597, 0.4331], ["Si", 0.0366, 0.5059, 0.4345], ["Ge", 0.2363, 0.7186, 0.4347], ["Si", 0.5277, 0.0027, 0.4349], ["Ge", 0.7159, 0.2303, 0.4316], ["Si", 0.4798, 0.4664, 0.4297], ["Ge", 0.7786, 0.7686, 0.4348], ["Si", 0.1313, 0.3753, 0.3875], ["Ge", 0.3852, 0.1133, 0.3926], ["Si", 0.1204, 0.8707, 0.3938], ["Ge", 0.3842, 0.6189, 0.3894], ["Si", 0.6137, 0.3655, 0.3857], ["Ge", 0.8831, 0.1226, 0.3952], ["Si", 0.634, 0.8751, 0.3897], ["Ge", 0.8904, 0.6185, 0.3938], ["Si", 0.0016, 0.2485, 0.3487], ["Ge", 0.2459, 0.9972, 0.3497], ["Si", 0.0036, 0.7477, 0.3481], ["Ge", 0.2509, 0.5035, 0.3452], ["Si", 0.4953, 0.2423, 0.3451], ["Ge", 0.7538, 0.0052, 0.3476], ["Si", 0.5064, 0.7516, 0.3481], ["Ge", 0.7491, 0.5008, 0.3494], ["Si", 0.1223, 0.125, 0.3038], ["Ge", 0.3778, 0.375, 0.3038], ["Si", 0.1223, 0.625, 0.3038], ["Ge", 0.3778, 0.875, 0.3038], ["Si", 0.6223, 0.125, 0.3038], ["Ge", 0.8778, 0.375, 0.3038], ["Si", 0.6223, 0.625, 0.3038], ["Ge", 0.8778, 0.875, 0.3038], ["Si", 0.0027, 0.0, 0.2604], ["Ge", 0.2472, 0.25, 0.2604], ["Si", 0.0027, 0.5, 0.2604], ["Ge", 0.2472, 0.75, 0.2604], ["Si", 0.5027, 0.0, 0.2604], ["Ge", 0.7472, 0.25, 0.2604], ["Si", 0.5027, 0.5, 0.2604], ["Ge", 0.7472, 0.75, 0.2604], ["Si", 0.1223, 0.375, 0.217], ["Ge", 0.3778, 0.125, 0.217], ["Si", 0.1223, 0.875, 0.217], ["Ge", 0.3778, 0.625, 0.217], ["Si", 0.6223, 0.375, 0.217], ["Ge", 0.8778, 0.125, 0.217], ["Si", 0.6223, 0.875, 0.217], ["Ge", 0.8778, 0.625, 0.217], ["Si", 0.0027, 0.25, 0.1736], ["Ge", 0.2472, 0.0, 0.1736], ["Si", 0.0027, 0.75, 0.1736], ["Ge", 0.2472, 0.5, 0.1736], ["Si", 0.5027, 0.25, 0.1736], ["Ge", 0.7472, 0.0, 0.1736], ["Si", 0.5027, 0.75, 0.1736], ["Ge", 0.7472, 0.5, 0.1736], ["Si", 0.1223, 0.125, 0.1302], ["Ge", 0.3778, 0.375, 0.1302], ["Si", 0.1223, 0.625, 0.1302], ["Ge", 0.3778, 0.875, 0.1302], ["Si", 0.6223, 0.125, 0.1302], ["Ge", 0.8778, 0.375, 0.1302], ["Si", 0.6223, 0.625, 0.1302], ["Ge", 0.8778, 0.875, 0.1302], ["Si", 0.0026, 0.0019, 0.0896], ["Ge", 0.2505, 0.2459, 0.0866], ["Si", 0.9966, 0.5077, 0.0864], ["Ge", 0.2463, 0.7512, 0.0834], ["Si", 0.4957, 0.0024, 0.0858], ["Ge", 0.7441, 0.2557, 0.0874], ["Si", 0.5021, 0.497, 0.0821], ["Ge", 0.7508, 0.7454, 0.0873], ["Si", 0.1127, 0.3714, 0.048], ["Ge", 0.3884, 0.1416, 0.0368], ["Si", 0.1076, 0.881, 0.0428], ["Ge", 0.385, 0.6392, 0.0354], ["Si", 0.6246, 0.3625, 0.0372], ["Ge", 0.8801, 0.1286, 0.0496], ["Si", 0.615, 0.865, 0.0478], ["Ge", 0.8886, 0.6419, 0.0384], ["Si", 0.0011, 0.2404, 0.0038], ["Ge", 0.2212, 0.0213, 0.0007], ["Si", 0.9646, 0.8094, 0.9923], ["Ge", 0.2399, 0.4948, 0.0078], ["Si", 0.6041, 0.2216, 0.9756], ["Ge", 0.7496, 0.9935, 0.0135], ["Si", 0.542, 0.7484, 0.9907], ["Ge", 0.7372, 0.5232, 0.0026], ["Al", 0.8288, 0.1451, 0.5619], ["O", 0.1725, 0.4188, 0.7856], ["Al", 0.4017, 0.613, 0.669], ["O", 0.9727, 0.0579, 0.8206], ["O", 0.5299, 0.4375, 0.8397], ["Al", 0.1348, 0.869, 0.9173], ["O", 0.9088, 0.602, 0.613], ["O", 0.3675, 0.4638, 0.6859], ["O", 0.7696, 0.8007, 0.6682], ["Al", 0.5807, 0.7218, 0.84], ["Al", 0.7881, 0.8168, 0.7221], ["Al", 0.6933, 0.0863, 0.8526], ["Al", 0.544, 0.9183, 0.905], ["O", 0.2654, 0.4112, 0.9632], ["Al", 0.8943, 0.9418, 0.7983], ["O", 0.4785, 0.8339, 0.8575], ["O", 0.3561, 0.8821, 0.634], ["O", 0.7397, 0.9896, 0.8065], ["O", 0.2545, 0.6655, 0.6523], ["O", 0.9806, 0.0521, 0.5655], ["Al", 0.1419, 0.6176, 0.6907], ["O", 0.293, 0.6858, 0.8173], ["O", 0.8533, 0.4333, 0.5429], ["O", 0.4591, 0.2319, 0.9715], ["O", 0.1504, 0.9897, 0.7112], ["O", 0.9854, 0.4168, 0.4686], ["Al", 0.9057, 0.7251, 0.6443], ["O", 0.454, 0.7238, 0.7066], ["O", 0.5176, 0.0344, 0.7807], ["Al", 0.465, 0.94, 0.5975], ["Al", 0.6051, 0.4457, 0.641], ["Al", 0.5641, 0.6739, 0.5827], ["O", 0.2912, 0.7331, 0.4888], ["Si", 0.6505, 0.0066, 0.7667], ["Si", 0.8653, 0.7018, 0.8377], ["O", 0.7437, 0.3357, 0.471], ["Al", 0.9955, 0.9767, 0.613], ["O", 0.0281, 0.2129, 0.7293], ["O", 0.4442, 0.4438, 0.7597], ["Al", 0.4792, 0.2968, 0.8552], ["Al", 0.833, 0.5448, 0.7632], ["O", 0.2507, 0.6154, 0.7354], ["Al", 0.2596, 0.4491, 0.7349], ["O", 0.1283, 0.6074, 0.4561], ["O", 0.6823, 0.9722, 0.8882], ["O", 0.0875, 0.1391, 0.9765], ["O", 0.3718, 0.9785, 0.7081], ["O", 0.9245, 0.3162, 0.9714], ["Al", 0.7915, 0.3673, 0.8295], ["O", 0.5246, 0.311, 0.6223], ["Al", 0.0526, 0.4824, 0.8166], ["Al", 0.3756, 0.6896, 0.7643], ["Al", 0.6225, 0.181, 0.6028], ["O", 0.4458, 0.3651, 0.9037], ["Al", 0.2574, 0.9523, 0.7543], ["O", 0.4941, 0.2151, 0.7054], ["O", 0.7905, 0.2089, 0.8384], ["O", 0.1172, 0.4503, 0.7011], ["O", 0.3619, 0.2552, 0.8229], ["Si", 0.1777, 0.361, 0.5599], ["O", 0.139, 0.9221, 0.6283], ["O", 0.1374, 0.2513, 0.5278], ["O", 0.9249, 0.3283, 0.6711], ["O", 0.8869, 0.8804, 0.4527], ["O", 0.7399, 0.4336, 0.6137], ["O", 0.8026, 0.6748, 0.739], ["Al", 0.4762, 0.5147, 0.8856], ["Al", 0.3823, 0.2251, 0.6185], ["Al", 0.003, 0.0571, 0.7147], ["O", 0.2136, 0.7867, 0.8789], ["Al", 0.8786, 0.3458, 0.4986], ["Al", 0.2307, 0.7873, 0.6153], ["O", 0.2433, 0.9531, 0.9488], ["O", 0.852, 0.8992, 0.9827], ["O", 0.8609, 0.6606, 0.8857], ["O", 0.5953, 0.8274, 0.6003], ["O", 0.464, 0.9115, 0.4669], ["Al", 0.5595, 0.4983, 0.7905], ["O", 0.6862, 0.249, 0.5578], ["O", 0.6406, 0.0843, 0.9871], ["O", 0.3676, 0.8473, 0.7733], ["O", 0.6271, 0.6316, 0.984], ["Al", 0.6225, 0.1262, 0.6911], ["O", 0.9234, 0.433, 0.7438], ["O", 0.8881, 0.8635, 0.6121], ["Al", 0.7067, 0.4094, 0.5611], ["O", 0.7836, 0.4915, 0.9501], ["O", 0.2804, 0.2894, 0.7351], ["O", 0.7051, 0.1067, 0.7359], ["O", 0.7282, 0.0457, 0.5929], ["O", 0.1093, 0.0146, 0.8913], ["Si", 0.0041, 0.3536, 0.7135], ["Al", 0.4168, 0.1036, 0.8146], ["Al", 0.4101, 0.8325, 0.5106], ["O", 0.5423, 0.5328, 0.4675], ["O", 0.3141, 0.0143, 0.8494], ["O", 0.951, 0.361, 0.8235], ["O", 0.9016, 0.9406, 0.7409], ["O", 0.6008, 0.6152, 0.8863], ["O", 0.514, 0.5879, 0.6269], ["Al", 0.2211, 0.6277, 0.5265], ["Al", 0.3504, 0.3006, 0.9408], ["O", 0.458, 0.0411, 0.917], ["Al", 0.4835, 0.3791, 0.7118], ["Al", 0.7237, 0.9045, 0.6257], ["O", 0.2982, 0.1435, 0.6595], ["Si", 0.8692, 0.2126, 0.648], ["O", 0.5519, 0.1613, 0.8461], ["Al", 0.6093, 0.6257, 0.5026], ["O", 0.6416, 0.8785, 0.7398], ["Al", 0.3466, 0.1551, 0.7157], ["O", 0.2998, 0.1023, 0.7703], ["O", 0.6151, 0.4403, 0.6941], ["O", 0.9441, 0.0819, 0.6601], ["Al", 0.7489, 0.5651, 0.9022], ["Al", 0.8281, 0.3356, 0.9275], ["O", 0.2275, 0.4759, 0.5313], ["Al", 0.0428, 0.1299, 0.5214], ["O", 0.4827, 0.1002, 0.6026], ["O", 0.1314, 0.1967, 0.8285], ["O", 0.0232, 0.7114, 0.6805], ["O", 0.8963, 0.1934, 0.5133], ["O", 0.9641, 0.2292, 0.8975], ["O", 0.5251, 0.8174, 0.9479], ["O", 0.3875, 0.9237, 0.5517], ["O", 0.2858, 0.3048, 0.5879], ["O", 0.2083, 0.7219, 0.5677], ["O", 0.1219, 0.5598, 0.8576], ["Al", 0.1312, 0.0351, 0.8336], ["O", 0.039, 0.7913, 0.9495], ["O", 0.9245, 0.5885, 0.8083], ["Al", 0.0897, 0.1592, 0.9197], ["O", 0.619, 0.1081, 0.4515], ["O", 0.7276, 0.7231, 0.8229], ["O", 0.6892, 0.2645, 0.9381], ["O", 0.7166, 0.4575, 0.79], ["O", 0.8904, 0.2432, 0.6002], ["O", 0.5151, 0.6502, 0.7944], ["O", 0.5939, 0.9775, 0.6676], ["O", 0.1717, 0.916, 0.8005], ["O", 0.7217, 0.7121, 0.4814], ["O", 0.5029, 0.715, 0.5312], ["Al", 0.312, 0.0477, 0.9062], ["Al", 0.9176, 0.4554, 0.596], ["Al", 0.2561, 0.9863, 0.6639], ["O", 0.9406, 0.8193, 0.8265], ["Si", 0.2371, 0.6429, 0.8622], ["Al", 0.9635, 0.2091, 0.8406], ["O", 0.2496, 0.1941, 0.9172], ["O", 0.6342, 0.5511, 0.5513], ["O", 0.0674, 0.412, 0.5876], ["O", 0.7775, 0.4198, 0.8803], ["Al", 0.3176, 0.8484, 0.83], ["O", 0.0645, 0.0388, 0.4768], ["Al", 0.2306, 0.2641, 0.7905], ["O", 0.3749, 0.374, 0.4435], ["O", 0.3427, 0.5879, 0.8903], ["O", 0.7208, 0.194, 0.6543], ["Al", 0.5042, 0.8777, 0.7042]]}, "structure_after_r2scan": {"lattice_angstrom": [[11.106, 0.0, 0.0], [0.0, 11.106, 0.0], [0.0, 0.0, 31.986]], "sites_fractional": [["Si", 0.9856, 0.9827, 0.4393], ["Ge", 0.2742, 0.2733, 0.4219], ["Si", 0.0329, 0.5146, 0.4347], ["Ge", 0.2323, 0.7258, 0.4339], ["Si", 0.5308, 0.0064, 0.4346], ["Ge", 0.7133, 0.2347, 0.4315], ["Si", 0.4779, 0.4715, 0.4302], ["Ge", 0.7762, 0.776, 0.4348], ["Si", 0.1228, 0.3828, 0.3866], ["Ge", 0.3856, 0.1099, 0.3914], ["Si", 0.1165, 0.8739, 0.3939], ["Ge", 0.3823, 0.6246, 0.3904], ["Si", 0.6118, 0.3689, 0.3864], ["Ge", 0.8804, 0.1271, 0.3959], ["Si", 0.634, 0.8779, 0.3895], ["Ge", 0.885, 0.6238, 0.3945], ["Si", 0.9995, 0.2484, 0.3481], ["Ge", 0.2435, 0.9957, 0.3487], ["Si", 0.0022, 0.7478, 0.348], ["Ge", 0.2534, 0.5052, 0.3451], ["Si", 0.496, 0.2455, 0.3449], ["Ge", 0.7544, 0.0065, 0.3473], ["Si", 0.5066, 0.7534, 0.3477], ["Ge", 0.7487, 0.5011, 0.3491], ["Si", 0.1223, 0.125, 0.3038], ["Ge", 0.3778, 0.375, 0.3038], ["Si", 0.1223, 0.625, 0.3038], ["Ge", 0.3778, 0.875, 0.3038], ["Si", 0.6223, 0.125, 0.3038], ["Ge", 0.8778, 0.375, 0.3038], ["Si", 0.6223, 0.625, 0.3038], ["Ge", 0.8778, 0.875, 0.3038], ["Si", 0.0027, 0.0, 0.2604], ["Ge", 0.2472, 0.25, 0.2604], ["Si", 0.0027, 0.5, 0.2604], ["Ge", 0.2472, 0.75, 0.2604], ["Si", 0.5027, 0.0, 0.2604], ["Ge", 0.7472, 0.25, 0.2604], ["Si", 0.5027, 0.5, 0.2604], ["Ge", 0.7472, 0.75, 0.2604], ["Si", 0.1223, 0.375, 0.217], ["Ge", 0.3778, 0.125, 0.217], ["Si", 0.1223, 0.875, 0.217], ["Ge", 0.3778, 0.625, 0.217], ["Si", 0.6223, 0.375, 0.217], ["Ge", 0.8778, 0.125, 0.217], ["Si", 0.6223, 0.875, 0.217], ["Ge", 0.8778, 0.625, 0.217], ["Si", 0.0027, 0.25, 0.1736], ["Ge", 0.2472, 0.0, 0.1736], ["Si", 0.0027, 0.75, 0.1736], ["Ge", 0.2472, 0.5, 0.1736], ["Si", 0.5027, 0.25, 0.1736], ["Ge", 0.7472, 0.0, 0.1736], ["Si", 0.5027, 0.75, 0.1736], ["Ge", 0.7472, 0.5, 0.1736], ["Si", 0.1223, 0.125, 0.1302], ["Ge", 0.3778, 0.375, 0.1302], ["Si", 0.1223, 0.625, 0.1302], ["Ge", 0.3778, 0.875, 0.1302], ["Si", 0.6223, 0.125, 0.1302], ["Ge", 0.8778, 0.375, 0.1302], ["Si", 0.6223, 0.625, 0.1302], ["Ge", 0.8778, 0.875, 0.1302], ["Si", 0.0032, 0.0031, 0.0896], ["Ge", 0.2531, 0.2412, 0.0881], ["Si", 0.9983, 0.5081, 0.0866], ["Ge", 0.2464, 0.7525, 0.0839], ["Si", 0.494, 0.0034, 0.0859], ["Ge", 0.7453, 0.2554, 0.0876], ["Si", 0.5036, 0.4958, 0.0814], ["Ge", 0.7523, 0.7449, 0.0873], ["Si", 0.1181, 0.3698, 0.0504], ["Ge", 0.4018, 0.1543, 0.0383], ["Si", 0.1159, 0.8884, 0.0429], ["Ge", 0.3906, 0.6471, 0.0357], ["Si", 0.629, 0.3613, 0.0363], ["Ge", 0.8853, 0.134, 0.0486], ["Si", 0.6202, 0.8708, 0.0484], ["Ge", 0.8936, 0.6439, 0.0381], ["Si", 0.0098, 0.2486, 0.0036], ["Ge", 0.2327, 0.0316, 0.0015], ["Si", 0.9742, 0.813, 0.9943], ["Ge", 0.2623, 0.4832, 0.0132], ["Si", 0.6206, 0.2239, 0.9738], ["Ge", 0.7566, 0.9958, 0.0136], ["Si", 0.5514, 0.753, 0.9915], ["Ge", 0.7436, 0.5242, 0.0029], ["Al", 0.8258, 0.1563, 0.5608], ["O", 0.1764, 0.4307, 0.784], ["Al", 0.4018, 0.6273, 0.668], ["O", 0.9772, 0.0681, 0.8214], ["O", 0.5398, 0.4477, 0.8376], ["Al", 0.1403, 0.876, 0.9181], ["O", 0.9026, 0.6167, 0.6109], ["O", 0.3688, 0.4777, 0.685], ["O", 0.7686, 0.8127, 0.6673], ["Al", 0.5854, 0.7308, 0.8385], ["Al", 0.7907, 0.8294, 0.7209], ["Al", 0.6968, 0.0972, 0.8523], ["Al", 0.5503, 0.9225, 0.9045], ["O", 0.2837, 0.4105, 0.9667], ["Al", 0.8983, 0.9546, 0.7975], ["O", 0.4832, 0.8413, 0.8566], ["O", 0.3535, 0.8947, 0.6322], ["O", 0.7438, 0.0038, 0.8055], ["O", 0.2553, 0.6798, 0.6508], ["O", 0.9775, 0.0645, 0.5646], ["Al", 0.1425, 0.6303, 0.6886], ["O", 0.2955, 0.6989, 0.8156], ["O", 0.8483, 0.4452, 0.5412], ["O", 0.4818, 0.2406, 0.9636], ["O", 0.1503, 0.0022, 0.7099], ["O", 0.9838, 0.424, 0.4686], ["Al", 0.9043, 0.7389, 0.6423], ["O", 0.4554, 0.7371, 0.7058], ["O", 0.5219, 0.0493, 0.7785], ["Al", 0.461, 0.9525, 0.5954], ["Al", 0.6041, 0.4583, 0.6396], ["Al", 0.5604, 0.6868, 0.5817], ["O", 0.2855, 0.7451, 0.488], ["Si", 0.6556, 0.0207, 0.7653], ["Si", 0.8697, 0.7135, 0.8367], ["O", 0.7385, 0.3435, 0.4703], ["Al", 0.9936, 0.9901, 0.6119], ["O", 0.0295, 0.226, 0.7278], ["O", 0.4483, 0.4538, 0.7586], ["Al", 0.4836, 0.3085, 0.8523], ["Al", 0.8386, 0.5579, 0.7622], ["O", 0.2517, 0.6281, 0.7337], ["Al", 0.2607, 0.4616, 0.7329], ["O", 0.1259, 0.6144, 0.4569], ["O", 0.6864, 0.9813, 0.8873], ["O", 0.0955, 0.1477, 0.9765], ["O", 0.3718, 0.99, 0.7066], ["O", 0.9426, 0.3321, 0.9709], ["Al", 0.7969, 0.3782, 0.8286], ["O", 0.5218, 0.3236, 0.6212], ["Al", 0.0568, 0.4936, 0.815], ["Al", 0.3785, 0.7018, 0.7625], ["Al", 0.6193, 0.193, 0.6016], ["O", 0.4447, 0.3776, 0.8999], ["Al", 0.2587, 0.9637, 0.7526], ["O", 0.4956, 0.2266, 0.7046], ["O", 0.7954, 0.2202, 0.8388], ["O", 0.1188, 0.4628, 0.6988], ["O", 0.3671, 0.2669, 0.82], ["Si", 0.1727, 0.3727, 0.5589], ["O", 0.1368, 0.9353, 0.6273], ["O", 0.1328, 0.2619, 0.5274], ["O", 0.9219, 0.3416, 0.6703], ["O", 0.8827, 0.8871, 0.4541], ["O", 0.7382, 0.4451, 0.6122], ["O", 0.8084, 0.6887, 0.7387], ["Al", 0.4823, 0.5252, 0.8832], ["Al", 0.3796, 0.2379, 0.617], ["Al", 0.0036, 0.0708, 0.713], ["O", 0.218, 0.7968, 0.8785], ["Al", 0.8736, 0.3551, 0.4974], ["Al", 0.2278, 0.8003, 0.6133], ["O", 0.2475, 0.9599, 0.9497], ["O", 0.8588, 0.899, 0.9842], ["O", 0.8663, 0.6733, 0.885], ["O", 0.5916, 0.8408, 0.5992], ["O", 0.4624, 0.9201, 0.4669], ["Al", 0.5655, 0.5092, 0.7881], ["O", 0.683, 0.261, 0.5569], ["O", 0.6506, 0.0845, 0.9851], ["O", 0.3716, 0.8601, 0.7718], ["O", 0.6296, 0.6314, 0.9863], ["Al", 0.6243, 0.1392, 0.6903], ["O", 0.9304, 0.4468, 0.7432], ["O", 0.8856, 0.8779, 0.6113], ["Al", 0.702, 0.421, 0.5596], ["O", 0.7917, 0.5014, 0.9497], ["O", 0.2828, 0.302, 0.7333], ["O", 0.7096, 0.1213, 0.7347], ["O", 0.725, 0.0583, 0.5923], ["O", 0.1202, 0.024, 0.8912], ["Si", 0.0056, 0.3663, 0.7115], ["Al", 0.4199, 0.115, 0.8125], ["Al", 0.4041, 0.8429, 0.5098], ["O", 0.5353, 0.5345, 0.4697], ["O", 0.3197, 0.0248, 0.8477], ["O", 0.9566, 0.3713, 0.8225], ["O", 0.9037, 0.9538, 0.7399], ["O", 0.6079, 0.6239, 0.8852], ["O", 0.5142, 0.6017, 0.6265], ["Al", 0.2127, 0.6393, 0.5247], ["Al", 0.363, 0.3053, 0.9388], ["O", 0.4591, 0.0392, 0.917], ["Al", 0.4841, 0.3905, 0.7102], ["Al", 0.7208, 0.9175, 0.6248], ["O", 0.2978, 0.1561, 0.6583], ["Si", 0.8674, 0.2265, 0.6465], ["O", 0.5541, 0.1705, 0.8457], ["Al", 0.6015, 0.6352, 0.5022], ["O", 0.6454, 0.8916, 0.7392], ["Al", 0.3477, 0.1667, 0.714], ["O", 0.3016, 0.1138, 0.7685], ["O", 0.6157, 0.4519, 0.6927], ["O", 0.9426, 0.0959, 0.6588], ["Al", 0.7568, 0.5747, 0.9017], ["Al", 0.8451, 0.3466, 0.9266], ["O", 0.2227, 0.488, 0.5308], ["Al", 0.0387, 0.1404, 0.5201], ["O", 0.4796, 0.1121, 0.6014], ["O", 0.1371, 0.2075, 0.827], ["O", 0.0231, 0.7235, 0.6782], ["O", 0.892, 0.2032, 0.5121], ["O", 0.9748, 0.2408, 0.8971], ["O", 0.539, 0.8204, 0.9481], ["O", 0.3803, 0.935, 0.5506], ["O", 0.281, 0.3176, 0.5873], ["O", 0.1993, 0.7327, 0.5665], ["O", 0.1281, 0.5688, 0.8563], ["Al", 0.1371, 0.046, 0.8328], ["O", 0.0476, 0.7961, 0.9509], ["O", 0.9293, 0.6001, 0.8076], ["Al", 0.0988, 0.1692, 0.9197], ["O", 0.618, 0.1133, 0.4524], ["O", 0.732, 0.7337, 0.8219], ["O", 0.7147, 0.2656, 0.9388], ["O", 0.7233, 0.4687, 0.7886], ["O", 0.8876, 0.2552, 0.5988], ["O", 0.5182, 0.6604, 0.7931], ["O", 0.5953, 0.9907, 0.6676], ["O", 0.1756, 0.9273, 0.7994], ["O", 0.7133, 0.7212, 0.4808], ["O", 0.4964, 0.726, 0.531], ["Al", 0.3148, 0.0524, 0.9052], ["Al", 0.9129, 0.4712, 0.5933], ["Al", 0.2555, 0.9986, 0.6624], ["O", 0.9441, 0.8315, 0.8254], ["Si", 0.2421, 0.6544, 0.8606], ["Al", 0.9696, 0.2205, 0.84], ["O", 0.2577, 0.2012, 0.9166], ["O", 0.6303, 0.5639, 0.5511], ["O", 0.062, 0.424, 0.5866], ["O", 0.789, 0.4308, 0.8797], ["Al", 0.3227, 0.8601, 0.8283], ["O", 0.0604, 0.0457, 0.4764], ["Al", 0.2344, 0.2758, 0.7885], ["O", 0.3715, 0.3786, 0.4454], ["O", 0.35, 0.6007, 0.888], ["O", 0.7193, 0.2084, 0.6531], ["Al", 0.5059, 0.8915, 0.704]]}, "definitions": "The barrier for holes is the channel's valence edge less the insulator's, and that for electrons is the insulator's conduction edge less the channel's. By our own rule, the glass's valence edge passes over one filled level for every 20 anions, which in oxides usually puts it 0.2 to 0.7 eV under the highest, and with nitrogen can put it further. Its conduction edge passes over up to as many empty levels that are spread over fewer than ten atoms.", "run_times": ["r²SCAN and HSE06 on the channel's crystal in our DFT code (8 atoms): 40 s on 16 vCPUs (AMD EPYC).", "melt, quench and vibrations of the glass with PET-MAD, 6 runs (125 atoms): 2,697 to 4,099 s each on 4 vCPUs (AMD EPYC).", "r²SCAN relaxation of the glass in our DFT code, 6 runs (125 atoms): 99 to 333 s each on 16 vCPUs (AMD EPYC, Intel Xeon).", "levels of the glass in our DFT code, once with HSE06 and twice with dielectric-dependent PBE0, 6 runs (125 atoms): 133 to 356 s each on 16 vCPUs (AMD EPYC, Intel Xeon).", "melt and quench of the insulator on the channel with PET-MAD, 10 runs (247 atoms): 710 to 1,237 s each on 16 vCPUs (AMD EPYC, Intel Xeon).", "r²SCAN relaxation of the stack in our DFT code, 10 runs (247 atoms): 106 to 240 s each on 16 vCPUs (AMD EPYC)."]}